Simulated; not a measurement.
{"formula": "Cs2AgSrF6", "space_group": "I4/mmm", "property": "magnetic ground state among collinear orders", "method": {"name": "r²SCAN", "program": "dft", "known_error": "On insulators without a U in our tests, it told rightly whether a magnet has a net moment or is an antiferromagnet in 124 of 135, missed measured ordered moments by 0.4 μB on average, and gave an order to 9 of 22 that really have none. Its competing phases and elements may have used any of our builds. Put on one zero, their energies agreed within 0.13 meV per atom in nine of ten, but about one magnetic run in fifty ended in another state."}, "notes": ["The moments are spins alone, and a site's is that within a sphere whose radius is about 0.4 of its atom's shortest bond.", "A label such as F1 counts that element's sites, in the structure's order."], "caution": "Some of these results are doubtful; see the notes after them.", "values": {"magnetic_order": "antiferromagnetic", "kind_of_order_is_decided_in_this_method": true, "net_moment_μB_per_formula_unit": 0.0, "site_moments_μB": {"Ag": [0.58, -0.58], "F1": [0.11, -0.11], "F2": [0.03, -0.03]}, "list_of_orders": [{"order": "the ground state's order (spins opposed in half of the Ag–Ag pairs at 6.47 Å and half at 6.62 Å)", "energy_meV_per_magnetic_atom": -2.0}, {"order": "parallel spins", "energy_meV_per_magnetic_atom": 0}, {"order": "spins opposed in half of the Ag–Ag pairs at 6.47 Å and all at 6.62 Å", "energy_meV_per_magnetic_atom": 0.0}, {"order": "spins opposed in all of the Ag–Ag pairs at 6.47 Å and none at 6.62 Å", "energy_meV_per_magnetic_atom": 0.0}]}, "structure": {"cell": {"a": 6.616, "c": 8.928}, "sites": [["Cs", "4d", 0, 0.5, 0.25], ["Ag", "2a", 0, 0, 0], ["Sr", "2b", 0, 0, 0.5], ["F", "4e", 0, 0, 0.2316], ["F", "8h", 0.247, 0.247, 0]], "relaxed_in": "r²SCAN", "starting_structure": "a calculated one from the Alexandria database"}, "ground_state": {"method": "r²SCAN", "program": "dft", "energy_above_hull_meV_per_atom": 57}, "notes_on_the_results": {"notes": ["By their coarse meshes of k-points, the list's energies can be several meV off.", "Spins are opposed in half of the Ag–Ag pairs at 6.47 Å and in half at 6.62 Å. The spins form alternating (101) layers, 5.3 Å apart. With its spins parallel, the net moment is 1.00 μB per formula unit, which counts the spin outside the spheres too.", "This is the lowest state found from five collinear starts. The list's distances and energies, per Ag, are from rougher runs with fewer k-points, on the structure relaxed from parallel spins. With the full k-points, and relaxed only where that promised a gain, this state lies 1.9 meV per Ag below parallel spins. Relaxing this order promised next to no gain, so its structure is the one to which the parallel start relaxed. The list leaves out the state without moments, which lies at +311.", "Without a U, the gap in r²SCAN of a compound with moments on an open d shell can be several times too narrow."]}}